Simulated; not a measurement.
{"series": "Added O atoms in amorphous In–Ga–Zn oxides in which Zn is 1/3 of the cations", "what_changes": "how much of the rest is Ga, in place of In, and the rate of cooling where the members' names differ in it", "about": "These values are gathered from the members' own records, and the series may have further members that aren't given here. A pair of members is compared in the methods that have both. The methods disagree on it if two put it in opposite orders, each by more than any stated margin, and it's otherwise too close to tell if one is within that margin. Signs are counted likewise. A percentage is null where the mean size is within the margin. Agreement between methods doesn't show that they're right.", "quantities": [{"quantity": "the mean over sites of the barrier of the lowest hop found at charge −2 (the spare oxide ion moves on), in eV"}, {"quantity": "the mean over sites of log10 of the rate per second of the lowest hop found at charge −2 (the spare oxide ion moves on), at 400 °C", "methods_and_checks": ["Plane-wave PAW DFT in our DFT code, in periodic amorphous cells of about 72 metal atoms that a learned potential quenched and r²SCAN relaxed. r²SCAN found the structures, and the hybrids are single points there. DD-PBE0 has 1/ε∞ of exact exchange, and HISS is a double range-separated hybrid. Each site is an O that was chosen at random, apart from its cell's others. \"HSE06, relaxed\" is no single point, but has each structure converged again in HSE06. At each charge DFT relaxed starting structures about the site. Where a first round of those gave a form of the wanted sort, with an even number of electrons, a learned potential proposed more. The lowest form of that sort was taken, which needn't be the lowest in the cell. Where hops were searched, it then settled, step by step, into any lower minimum that it reaches with its charge kept, either over less than 0.2 eV or, if that minimum is no hop away, by a way no higher than its lowest hop. The film wasn't annealed about it. At −2 the added O is an oxide ion like the rest, and is taken to be the one that is left over when all O are matched to the perfect film's sites by the least movement. At 0 two O are bonded, as a peroxide. The first starts lay within about 3.5 Å of the chosen O, and were followed wherever they relaxed to. The charge −1, which has one hole within 4.2 Å of the added O, was searched from their forms. A single hole counts as trapped if two atoms have at least 0.45 of its spin in r²SCAN, by Hirshfeld's moments. r²SCAN tends to spread a hole, and to distort the film too little about it. It may find none where a hybrid would, and the hybrids' single points may bind one too weakly. That, or a missed form, would make the correlation energy U too low. So a hole was also relaxed in HSE06 directly, with the metals pushed back from one O near the defect, and the spin set there. It began from r²SCAN's lowest minimum, or from the form with no hole, and r²SCAN's starts may include its result. In \"HSE06, relaxed\", levels and comparisons between sites take the lower of the two forms, unless that hole went over 4.2 Å away. Where it's over 0.1 eV the lower, those comparisons leave out the other methods' values that involve this charge, as a film's means always do. They leave out those values in every method where HSE06's hole didn't stay at the defect, and r²SCAN's lies over 0.2 eV above one that spread or went elsewhere. A hop moves the defect by over 1.5 Å, or changes which anions are bonded to each other. It keeps its charge all the way, and in r²SCAN has a barrier back of at least 0.15 eV. Ways on which the charge leaves for a band weren't aimed at, and don't count. An oxide ion often moves by pushing on the next, so any O within 3 Å of it may make that move. But where the spare's own place moves no more than 1.5 Å, it's called a rearrangement, and isn't ranked among the ion's hops. A peroxide's paths were searched without spin, so a lower one on which its two holes part would be missed. A hop's barrier is r²SCAN's highest saddle over the start, with no zero-point energy or correction for images. Where it has several, those within 0.1 eV of that one were tested too, and some lower ones, as where its prefactor is large. So was every saddle at which a peroxide's bond is over 1.6 Å long, or shared with a third O, as the hybrids raise those. Its rate adds the waiting time over any of them that lengthens the wait by a quarter or more in some method. An untested one may still be the slowest. A rate is along that one way, and counts no time in any minimum but the start. A hop's end may fall further. A single hop may be undone, so these aren't the activation energies of diffusion. A hop is a site's lowest of its sort in r²SCAN, even where the defect would sooner ionise. A site has no value where none of that sort was converged, and may have none where its search suggests a lower one, so those that have one needn't be typical. Nor has it one in a method in which the hop is shallow, with a filled level at its start or a counted saddle over the conduction edge or within 0.3 eV of it. Of a site's hops that end with the same sort of bonds among anions, only the lowest counts, and none does where a lower way was left unjoined. Rates are from harmonic transition-state theory with quantum modes and no thermal expansion, times Skodje and Truhlar's tunnelling factor for a parabolic barrier. A prefactor is one saddle's rate divided by exp(−barrier/kT), so it includes the zero-point energy, which the barrier leaves out. Every method's rate has r²SCAN's prefactor, in which any other mode within 15 cm⁻¹ of zero counts as 15. Two sites that lead to one form and hop count once. The methods share their sites, so they can agree on a difference that is only the sites' scatter. At 14 sites of seven such defects in two compositions, r²SCAN's search was repeated with about twice the starts and paths. Two, of F and Cl in an O's place, found lower starts and hadn't ended. Of the others' 14 lowest barriers, eight stayed within 0.05 eV, and six fell, by 3 to 23%, so a lower hop is often missed. Converged again in cells four times as large, in r²SCAN at the lower cutoff, 13 barriers moved by 0.06 eV (root mean square; 4% of their mean), and one of them by about 20%. Another, which moves 26 atoms, didn't converge there. At the same structures, 94 r²SCAN barriers, none of them O₂'s, differed in VASP by 0.05 eV (root mean square; 4% of their mean), and the oxide ion's by 9%. Against the RPA at the same structures, 131 barriers of F, Cl, N₂ and the oxide ion differed by 8% in r²SCAN, 4% in HSE06, 5% in DD-PBE0 and 14% in HISS (root mean squares, over their mean of 1.3 eV). But 31 of a peroxide were on average 5% under the RPA's in r²SCAN, and 28% over it in HSE06, 33% in DD-PBE0 and 55% in HISS. These defects' prefactors weren't tested, and nor was the harmonic approximation. We know of no measured barrier or rate that is surely this defect's, so these values are unchecked."], "members": [{"member": "In:Ga:Zn = 2:0:1, cooled at 30 K/ps", "note": "Over 11 of 16 sites, with a standard error of about 0.77. At 9 of them, in some method and with electrons at the conduction edge, the defect may sooner change its charge.", "r²SCAN": 6.5, "HSE06": 6.5, "DD-PBE0": 6.5, "HSE06, relaxed": 6.6}, {"member": "In:Ga:Zn = 5:1:3, cooled at 10 K/ps", "note": "Over 10 of 12 sites, with a standard error of about 0.37. At 7 of them, in some method and with electrons at the conduction edge, the defect may sooner change its charge.", "r²SCAN": 6.8, "HSE06": 6.4, "DD-PBE0": 6.4, "HSE06, relaxed": 6.4}, {"member": "In:Ga:Zn = 3:1:2, cooled at 10 K/ps", "note": "Over 10 of 14 sites, with a standard error of about 0.89. Those that have it needn't be typical. At 3 of them, in some method and with electrons at the conduction edge, the defect may sooner change its charge. At 1 of the 14 sites the hop is too fast for the theory in some method, and the mean takes its formula's rate all the same, up to kT/h.", "r²SCAN": 8.0, "HSE06": 7.9, "DD-PBE0": 7.9, "HSE06, relaxed": 7.9}, {"member": "In:Ga:Zn = 4:2:3, cooled at 10 K/ps", "note": "Over 9 of 12 sites, with a standard error of about 0.87. Those that have it needn't be typical. At 1 of them, in some method and with electrons at the conduction edge, the defect may sooner change its charge.", "r²SCAN": 8.2, "HSE06": 8.0, "DD-PBE0": 7.9, "HSE06, relaxed": 8.0}, {"member": "In:Ga:Zn = 1:1:1, cooled at 10 K/ps", "note": "Over 25 of 32 sites, with a standard error of about 0.45. At 4 of them, in some method and with electrons at the conduction edge, the defect may sooner change its charge.", "r²SCAN": 7.1, "HSE06": 6.8, "DD-PBE0": 6.6, "HSE06, relaxed": 6.8}, {"member": "In:Ga:Zn = 1:3:2, cooled at 10 K/ps", "note": "Over 15 of 16 sites, with a standard error of about 0.90. At 1 of them, in some method and with electrons at the conduction edge, the defect may sooner change its charge.", "r²SCAN": 6.0, "HSE06": 5.9, "DD-PBE0": 5.9, "HSE06, relaxed": 6.0}, {"member": "In:Ga:Zn = 0:2:1, cooled at 10 K/ps", "note": "Over 13 of 16 sites, with a standard error of about 0.72.", "r²SCAN": 6.5, "HSE06": 6.2, "DD-PBE0": 6.0, "HSE06, relaxed": 6.2}], "agreement": {"margin": 1.28, "all methods": {"on_each_member's_sign": {"agree": 7, "disagree": 0}, "on_each_pair's_order": {"agree": 6, "disagree": 0, "too_close_to_tell": 15}}, "HSE06 against r²SCAN": {"on_each_member's_sign": {"agree": 7, "disagree": 0}, "on_each_pair's_order": {"agree": 7, "disagree": 0, "too_close_to_tell": 14}, "mean_difference": -0.2, "mean_absolute_difference_as_percent_of_the_mean_size": 2.9, "mean_absolute_difference_in_changes_between_members_as_percent_of_their_mean_size": null}, "DD-PBE0 against r²SCAN": {"on_each_member's_sign": {"agree": 7, "disagree": 0}, "on_each_pair's_order": {"agree": 7, "disagree": 0, "too_close_to_tell": 14}, "mean_difference": -0.271, "mean_absolute_difference_as_percent_of_the_mean_size": 3.9, "mean_absolute_difference_in_changes_between_members_as_percent_of_their_mean_size": null}, "HSE06, relaxed against r²SCAN": {"on_each_member's_sign": {"agree": 7, "disagree": 0}, "on_each_pair's_order": {"agree": 7, "disagree": 0, "too_close_to_tell": 14}, "mean_difference": -0.171, "mean_absolute_difference_as_percent_of_the_mean_size": 2.9, "mean_absolute_difference_in_changes_between_members_as_percent_of_their_mean_size": null}}}, {"quantity": "the mean over sites of the barrier of the lowest hop found at charge 0 (the O–O bond passes to another pair of O), in eV"}, {"quantity": "the mean over sites of log10 of the rate per second of the lowest hop found at charge 0 (the O–O bond passes to another pair of O), at 400 °C", "methods_and_checks": ["Plane-wave PAW DFT in our DFT code, in periodic amorphous cells of about 72 metal atoms that a learned potential quenched and r²SCAN relaxed. r²SCAN found the structures, and the hybrids are single points there. DD-PBE0 has 1/ε∞ of exact exchange, and HISS is a double range-separated hybrid. Each site is an O that was chosen at random, apart from its cell's others. \"HSE06, relaxed\" is no single point, but has each structure converged again in HSE06. At each charge DFT relaxed starting structures about the site. Where a first round of those gave a form of the wanted sort, with an even number of electrons, a learned potential proposed more. The lowest form of that sort was taken, which needn't be the lowest in the cell. Where hops were searched, it then settled, step by step, into any lower minimum that it reaches with its charge kept, either over less than 0.2 eV or, if that minimum is no hop away, by a way no higher than its lowest hop. The film wasn't annealed about it. At −2 the added O is an oxide ion like the rest, and is taken to be the one that is left over when all O are matched to the perfect film's sites by the least movement. At 0 two O are bonded, as a peroxide. The first starts lay within about 3.5 Å of the chosen O, and were followed wherever they relaxed to. The charge −1, which has one hole within 4.2 Å of the added O, was searched from their forms. A single hole counts as trapped if two atoms have at least 0.45 of its spin in r²SCAN, by Hirshfeld's moments. r²SCAN tends to spread a hole, and to distort the film too little about it. It may find none where a hybrid would, and the hybrids' single points may bind one too weakly. That, or a missed form, would make the correlation energy U too low. So a hole was also relaxed in HSE06 directly, with the metals pushed back from one O near the defect, and the spin set there. It began from r²SCAN's lowest minimum, or from the form with no hole, and r²SCAN's starts may include its result. In \"HSE06, relaxed\", levels and comparisons between sites take the lower of the two forms, unless that hole went over 4.2 Å away. Where it's over 0.1 eV the lower, those comparisons leave out the other methods' values that involve this charge, as a film's means always do. They leave out those values in every method where HSE06's hole didn't stay at the defect, and r²SCAN's lies over 0.2 eV above one that spread or went elsewhere. A hop moves the defect by over 1.5 Å, or changes which anions are bonded to each other. It keeps its charge all the way, and in r²SCAN has a barrier back of at least 0.15 eV. Ways on which the charge leaves for a band weren't aimed at, and don't count. An oxide ion often moves by pushing on the next, so any O within 3 Å of it may make that move. But where the spare's own place moves no more than 1.5 Å, it's called a rearrangement, and isn't ranked among the ion's hops. A peroxide's paths were searched without spin, so a lower one on which its two holes part would be missed. A hop's barrier is r²SCAN's highest saddle over the start, with no zero-point energy or correction for images. Where it has several, those within 0.1 eV of that one were tested too, and some lower ones, as where its prefactor is large. So was every saddle at which a peroxide's bond is over 1.6 Å long, or shared with a third O, as the hybrids raise those. Its rate adds the waiting time over any of them that lengthens the wait by a quarter or more in some method. An untested one may still be the slowest. A rate is along that one way, and counts no time in any minimum but the start. A hop's end may fall further. A single hop may be undone, so these aren't the activation energies of diffusion. A hop is a site's lowest of its sort in r²SCAN, even where the defect would sooner ionise. A site has no value where none of that sort was converged, and may have none where its search suggests a lower one, so those that have one needn't be typical. Nor has it one in a method in which the hop is shallow, with a filled level at its start or a counted saddle over the conduction edge or within 0.3 eV of it. Of a site's hops that end with the same sort of bonds among anions, only the lowest counts, and none does where a lower way was left unjoined. Rates are from harmonic transition-state theory with quantum modes and no thermal expansion, times Skodje and Truhlar's tunnelling factor for a parabolic barrier. A prefactor is one saddle's rate divided by exp(−barrier/kT), so it includes the zero-point energy, which the barrier leaves out. Every method's rate has r²SCAN's prefactor, in which any other mode within 15 cm⁻¹ of zero counts as 15. Two sites that lead to one form and hop count once. The methods share their sites, so they can agree on a difference that is only the sites' scatter. At 14 sites of seven such defects in two compositions, r²SCAN's search was repeated with about twice the starts and paths. Two, of F and Cl in an O's place, found lower starts and hadn't ended. Of the others' 14 lowest barriers, eight stayed within 0.05 eV, and six fell, by 3 to 23%, so a lower hop is often missed. Converged again in cells four times as large, in r²SCAN at the lower cutoff, 13 barriers moved by 0.06 eV (root mean square; 4% of their mean), and one of them by about 20%. Another, which moves 26 atoms, didn't converge there. At the same structures, 94 r²SCAN barriers, none of them O₂'s, differed in VASP by 0.05 eV (root mean square; 4% of their mean), and the oxide ion's by 9%. Against the RPA at the same structures, 131 barriers of F, Cl, N₂ and the oxide ion differed by 8% in r²SCAN, 4% in HSE06, 5% in DD-PBE0 and 14% in HISS (root mean squares, over their mean of 1.3 eV). But 31 of a peroxide were on average 5% under the RPA's in r²SCAN, and 28% over it in HSE06, 33% in DD-PBE0 and 55% in HISS. These defects' prefactors weren't tested, and nor was the harmonic approximation. We know of no measured barrier or rate that is surely this defect's, so these values are unchecked."], "members": [{"member": "In:Ga:Zn = 2:0:1, cooled at 30 K/ps", "note": "Over 14 of 16 sites, with a standard error of about 0.41. At 14 of them, in some method and with electrons at the conduction edge, the defect may sooner change its charge.", "r²SCAN": 6.2, "HSE06": 2.9, "DD-PBE0": 2.8, "HSE06, relaxed": 2.9}, {"member": "In:Ga:Zn = 5:1:3, cooled at 10 K/ps", "note": "Over 12 of 12 sites, with a standard error of about 0.55. At 12 of them, in some method and with electrons at the conduction edge, the defect may sooner change its charge.", "r²SCAN": 5.4, "HSE06": 2.3, "DD-PBE0": 2.1, "HSE06, relaxed": 2.3}, {"member": "In:Ga:Zn = 3:1:2, cooled at 10 K/ps", "note": "Over 13 of 14 sites, with a standard error of about 0.42. At 13 of them, in some method and with electrons at the conduction edge, the defect may sooner change its charge.", "r²SCAN": 5.8, "HSE06": 2.8, "DD-PBE0": 2.6, "HSE06, relaxed": 2.8}, {"member": "In:Ga:Zn = 4:2:3, cooled at 10 K/ps", "note": "Over 10 of 12 sites, with a standard error of about 0.48. At 10 of them, in some method and with electrons at the conduction edge, the defect may sooner change its charge.", "r²SCAN": 5.9, "HSE06": 2.9, "DD-PBE0": 2.5, "HSE06, relaxed": 2.9}, {"member": "In:Ga:Zn = 1:1:1, cooled at 10 K/ps", "note": "Over 30 of 32 sites, with a standard error of about 0.27. At 30 of them, in some method and with electrons at the conduction edge, the defect may sooner change its charge.", "r²SCAN": 6.1, "HSE06": 3.2, "DD-PBE0": 2.7, "HSE06, relaxed": 3.1}, {"member": "In:Ga:Zn = 1:3:2, cooled at 10 K/ps", "note": "Over 16 of 16 sites, with a standard error of about 0.42. At 16 of them, in some method and with electrons at the conduction edge, the defect may sooner change its charge.", "r²SCAN": 5.4, "HSE06": 2.2, "DD-PBE0": 1.5, "HSE06, relaxed": 2.3}, {"member": "In:Ga:Zn = 0:2:1, cooled at 10 K/ps", "note": "Over 16 of 16 sites, with a standard error of about 0.46. At 16 of them, in some method and with electrons at the conduction edge, the defect may sooner change its charge.", "r²SCAN": 5.5, "HSE06": 2.6, "DD-PBE0": 1.7, "HSE06, relaxed": 2.7}], "agreement": {"margin": 0.78, "all methods": {"on_each_member's_sign": {"agree": 0, "disagree": 0, "too_close_to_tell": 7}, "on_each_pair's_order": {"agree": 0, "disagree": 0, "too_close_to_tell": 21}}, "HSE06 against r²SCAN": {"on_each_member's_sign": {"agree": 7, "disagree": 0}, "on_each_pair's_order": {"agree": 0, "disagree": 0, "too_close_to_tell": 21}, "mean_difference": -3.06, "mean_absolute_difference_as_percent_of_the_mean_size": 53.1, "mean_absolute_difference_in_changes_between_members_as_percent_of_their_mean_size": null}, "DD-PBE0 against r²SCAN": {"on_each_member's_sign": {"agree": 7, "disagree": 0}, "on_each_pair's_order": {"agree": 1, "disagree": 0, "too_close_to_tell": 20}, "mean_difference": -3.49, "mean_absolute_difference_as_percent_of_the_mean_size": 60.5, "mean_absolute_difference_in_changes_between_members_as_percent_of_their_mean_size": null}, "HSE06, relaxed against r²SCAN": {"on_each_member's_sign": {"agree": 7, "disagree": 0}, "on_each_pair's_order": {"agree": 0, "disagree": 0, "too_close_to_tell": 21}, "mean_difference": -3.04, "mean_absolute_difference_as_percent_of_the_mean_size": 52.9, "mean_absolute_difference_in_changes_between_members_as_percent_of_their_mean_size": null}}}, {"quantity": "the mean over sites of the level (0/−2) from the conduction edge, in eV", "methods_and_checks": ["Plane-wave PAW DFT in our DFT code, in periodic amorphous cells of about 72 metal atoms that a learned potential quenched and r²SCAN relaxed. r²SCAN found the structures, and the hybrids are single points there. DD-PBE0 has 1/ε∞ of exact exchange, and HISS is a double range-separated hybrid. Each site is an O that was chosen at random, apart from its cell's others. \"HSE06, relaxed\" is no single point, but has each structure converged again in HSE06. At each charge DFT relaxed starting structures about the site. Where a first round of those gave a form of the wanted sort, with an even number of electrons, a learned potential proposed more. The lowest form of that sort was taken, which needn't be the lowest in the cell. Where hops were searched, it then settled, step by step, into any lower minimum that it reaches with its charge kept, either over less than 0.2 eV or, if that minimum is no hop away, by a way no higher than its lowest hop. The film wasn't annealed about it. At −2 the added O is an oxide ion like the rest, and is taken to be the one that is left over when all O are matched to the perfect film's sites by the least movement. At 0 two O are bonded, as a peroxide. The first starts lay within about 3.5 Å of the chosen O, and were followed wherever they relaxed to. The charge −1, which has one hole within 4.2 Å of the added O, was searched from their forms. A single hole counts as trapped if two atoms have at least 0.45 of its spin in r²SCAN, by Hirshfeld's moments. r²SCAN tends to spread a hole, and to distort the film too little about it. It may find none where a hybrid would, and the hybrids' single points may bind one too weakly. That, or a missed form, would make the correlation energy U too low. So a hole was also relaxed in HSE06 directly, with the metals pushed back from one O near the defect, and the spin set there. It began from r²SCAN's lowest minimum, or from the form with no hole, and r²SCAN's starts may include its result. In \"HSE06, relaxed\", levels and comparisons between sites take the lower of the two forms, unless that hole went over 4.2 Å away. Where it's over 0.1 eV the lower, those comparisons leave out the other methods' values that involve this charge, as a film's means always do. They leave out those values in every method where HSE06's hole didn't stay at the defect, and r²SCAN's lies over 0.2 eV above one that spread or went elsewhere. A formation energy has the Fermi level at the same method's conduction edge, counts O from ½O₂ at rest, and has Kumagai and Oba's correction for a charge's images. A level (q/q′) is the Fermi level at which those charges' lowest forms tie. Unless they say otherwise, levels are counted from the same method's conduction edge in the perfect cell, with its atoms at rest, so a positive one is in the band. The valence edge is that cell's highest filled level, and a level under it means that the holes would rather be in the band. Two charges' forms may lie at different places, and what is calculated from both then includes the energy of that move. A site that has no such form, as one that traps nothing, has no value. Two sites that lead to one form count once. The methods share their sites, so they can agree on a difference that is only the sites' scatter. At 30 sites of ten such defects in three compositions, r²SCAN's search was repeated with up to twice the starts and other random shakes. Of their 55 forms, 51 kept their energy within 0.05 eV. The other four differed by 0.3 to 0.5 eV (20 to 35% of r²SCAN's mean gap), two each way, so a search can miss a lower form. In cells four times as large, relaxed again in r²SCAN at the lower cutoff and with no new search, 55 formation energies moved by 0.13 eV, and 39 levels by 0.12 (root mean squares; both about 9% of that gap). Those of charged added O, of two holes and of two trapped electrons moved by up to 0.5. At the same structures, 16 r²SCAN levels differed in VASP by 0.04 eV, and 47 formation energies by 0.08 (root mean squares; 3 and 6% of that gap). From each method's conduction edge, 27 two-electron levels of added O, and of N, F or Cl in an O's place, lay on average 0.60 eV higher in r²SCAN than in the RPA with G₀W₀'s edge, and 0.42 higher in HSE06 (20 and 14% of G₀W₀'s gap). DD-PBE0's and HISS's differed from the RPA's by 2 and 4% of it (root mean squares). No energy or level of this defect in an amorphous film was compared with a measurement, so those and their trends with composition are unchecked. We found no sound measured energy of a peroxide of In, Ga or Zn. In crystals, the enthalpies of making Li₂O₂, SrO₂ and BaO₂ from their metals' oxides and O₂ were compared with measured ones, at 298 K and with r²SCAN's harmonic modes. HSE06's were too high by 0.29 eV for each added O (a root mean square; 49% of their size), which misses our bar of 0.2 eV, DD-PBE0's by 49%, HISS's by 41% and r²SCAN's by 27%. HSE06's changes between metals were off by 17% of the measured changes, within our bar of 50%. HSE06's gap of amorphous InGaZnO₄ is 21% under measured ones, and DD-PBE0's and HISS's are 8 to 9% over."], "members": [{"member": "In:Ga:Zn = 2:0:1, cooled at 30 K/ps", "note": "Over 14 of 16 sites, with a standard error of about 0.05. Hops were searched at 15 sites, which lets a form settle lower.", "r²SCAN": -0.5, "HSE06": -0.6, "DD-PBE0": -0.89, "HSE06, relaxed": -0.64}, {"member": "In:Ga:Zn = 5:1:3, cooled at 10 K/ps", "note": "Over 11 of 12 sites, with a standard error of about 0.03. Hops were searched at 12 sites, which lets a form settle lower.", "r²SCAN": -0.64, "HSE06": -0.76, "DD-PBE0": -1.08, "HSE06, relaxed": -0.79}, {"member": "In:Ga:Zn = 3:1:2, cooled at 10 K/ps", "note": "Over 14 of 14 sites, with a standard error of about 0.04. Hops were searched at 14 sites, which lets a form settle lower.", "r²SCAN": -0.61, "HSE06": -0.74, "DD-PBE0": -1.08, "HSE06, relaxed": -0.77}, {"member": "In:Ga:Zn = 4:2:3, cooled at 10 K/ps", "note": "Over 11 of 12 sites, with a standard error of about 0.10. Hops were searched at 12 sites, which lets a form settle lower.", "r²SCAN": -0.68, "HSE06": -0.79, "DD-PBE0": -1.16, "HSE06, relaxed": -0.82}, {"member": "In:Ga:Zn = 1:1:1, cooled at 10 K/ps", "note": "Over 31 of 32 sites, with a standard error of about 0.04. Hops were searched at 30 sites, which lets a form settle lower.", "r²SCAN": -0.9, "HSE06": -1.07, "DD-PBE0": -1.48, "HSE06, relaxed": -1.09}, {"member": "In:Ga:Zn = 1:3:2, cooled at 10 K/ps", "note": "Over 16 of 16 sites, with a standard error of about 0.06. Hops were searched at 16 sites, which lets a form settle lower.", "r²SCAN": -1.15, "HSE06": -1.33, "DD-PBE0": -1.8, "HSE06, relaxed": -1.35}, {"member": "In:Ga:Zn = 0:2:1, cooled at 10 K/ps", "note": "Over 16 of 16 sites, with a standard error of about 0.04. Hops were searched at 16 sites, which lets a form settle lower.", "r²SCAN": -1.42, "HSE06": -1.65, "DD-PBE0": -2.22, "HSE06, relaxed": -1.67}], "agreement": {"margin": 0.13, "all methods": {"on_each_member's_sign": {"agree": 7, "disagree": 0}, "on_each_pair's_order": {"agree": 17, "disagree": 0, "too_close_to_tell": 4}}, "HSE06 against r²SCAN": {"on_each_member's_sign": {"agree": 7, "disagree": 0}, "on_each_pair's_order": {"agree": 17, "disagree": 0, "too_close_to_tell": 4}, "mean_difference": -0.149, "mean_absolute_difference_as_percent_of_the_mean_size": 17.6, "mean_absolute_difference_in_changes_between_members_as_percent_of_their_mean_size": 14.1}, "DD-PBE0 against r²SCAN": {"on_each_member's_sign": {"agree": 7, "disagree": 0}, "on_each_pair's_order": {"agree": 17, "disagree": 0, "too_close_to_tell": 4}, "mean_difference": -0.544, "mean_absolute_difference_as_percent_of_the_mean_size": 64.6, "mean_absolute_difference_in_changes_between_members_as_percent_of_their_mean_size": 42.9}, "HSE06, relaxed against r²SCAN": {"on_each_member's_sign": {"agree": 7, "disagree": 0}, "on_each_pair's_order": {"agree": 17, "disagree": 0, "too_close_to_tell": 4}, "mean_difference": -0.176, "mean_absolute_difference_as_percent_of_the_mean_size": 20.8, "mean_absolute_difference_in_changes_between_members_as_percent_of_their_mean_size": 12.0}}}, {"quantity": "the mean over sites of the level (0/−1) from the conduction edge, in eV", "methods_and_checks": ["Plane-wave PAW DFT in our DFT code, in periodic amorphous cells of about 72 metal atoms that a learned potential quenched and r²SCAN relaxed. r²SCAN found the structures, and the hybrids are single points there. DD-PBE0 has 1/ε∞ of exact exchange, and HISS is a double range-separated hybrid. Each site is an O that was chosen at random, apart from its cell's others. \"HSE06, relaxed\" is no single point, but has each structure converged again in HSE06. At each charge DFT relaxed starting structures about the site. Where a first round of those gave a form of the wanted sort, with an even number of electrons, a learned potential proposed more. The lowest form of that sort was taken, which needn't be the lowest in the cell. Where hops were searched, it then settled, step by step, into any lower minimum that it reaches with its charge kept, either over less than 0.2 eV or, if that minimum is no hop away, by a way no higher than its lowest hop. The film wasn't annealed about it. At −2 the added O is an oxide ion like the rest, and is taken to be the one that is left over when all O are matched to the perfect film's sites by the least movement. At 0 two O are bonded, as a peroxide. The first starts lay within about 3.5 Å of the chosen O, and were followed wherever they relaxed to. The charge −1, which has one hole within 4.2 Å of the added O, was searched from their forms. A single hole counts as trapped if two atoms have at least 0.45 of its spin in r²SCAN, by Hirshfeld's moments. r²SCAN tends to spread a hole, and to distort the film too little about it. It may find none where a hybrid would, and the hybrids' single points may bind one too weakly. That, or a missed form, would make the correlation energy U too low. So a hole was also relaxed in HSE06 directly, with the metals pushed back from one O near the defect, and the spin set there. It began from r²SCAN's lowest minimum, or from the form with no hole, and r²SCAN's starts may include its result. In \"HSE06, relaxed\", levels and comparisons between sites take the lower of the two forms, unless that hole went over 4.2 Å away. Where it's over 0.1 eV the lower, those comparisons leave out the other methods' values that involve this charge, as a film's means always do. They leave out those values in every method where HSE06's hole didn't stay at the defect, and r²SCAN's lies over 0.2 eV above one that spread or went elsewhere. A formation energy has the Fermi level at the same method's conduction edge, counts O from ½O₂ at rest, and has Kumagai and Oba's correction for a charge's images. A level (q/q′) is the Fermi level at which those charges' lowest forms tie. Unless they say otherwise, levels are counted from the same method's conduction edge in the perfect cell, with its atoms at rest, so a positive one is in the band. The valence edge is that cell's highest filled level, and a level under it means that the holes would rather be in the band. Two charges' forms may lie at different places, and what is calculated from both then includes the energy of that move. A site that has no such form, as one that traps nothing, has no value. Two sites that lead to one form count once. The methods share their sites, so they can agree on a difference that is only the sites' scatter. At 30 sites of ten such defects in three compositions, r²SCAN's search was repeated with up to twice the starts and other random shakes. Of their 55 forms, 51 kept their energy within 0.05 eV. The other four differed by 0.3 to 0.5 eV (20 to 35% of r²SCAN's mean gap), two each way, so a search can miss a lower form. In cells four times as large, relaxed again in r²SCAN at the lower cutoff and with no new search, 55 formation energies moved by 0.13 eV, and 39 levels by 0.12 (root mean squares; both about 9% of that gap). Those of charged added O, of two holes and of two trapped electrons moved by up to 0.5. At the same structures, 16 r²SCAN levels differed in VASP by 0.04 eV, and 47 formation energies by 0.08 (root mean squares; 3 and 6% of that gap). From each method's conduction edge, 27 two-electron levels of added O, and of N, F or Cl in an O's place, lay on average 0.60 eV higher in r²SCAN than in the RPA with G₀W₀'s edge, and 0.42 higher in HSE06 (20 and 14% of G₀W₀'s gap). DD-PBE0's and HISS's differed from the RPA's by 2 and 4% of it (root mean squares). No energy or level of this defect in an amorphous film was compared with a measurement, so those and their trends with composition are unchecked. We found no sound measured energy of a peroxide of In, Ga or Zn. In crystals, the enthalpies of making Li₂O₂, SrO₂ and BaO₂ from their metals' oxides and O₂ were compared with measured ones, at 298 K and with r²SCAN's harmonic modes. HSE06's were too high by 0.29 eV for each added O (a root mean square; 49% of their size), which misses our bar of 0.2 eV, DD-PBE0's by 49%, HISS's by 41% and r²SCAN's by 27%. HSE06's changes between metals were off by 17% of the measured changes, within our bar of 50%. HSE06's gap of amorphous InGaZnO₄ is 21% under measured ones, and DD-PBE0's and HISS's are 8 to 9% over."], "members": [{"member": "In:Ga:Zn = 2:0:1, cooled at 30 K/ps", "note": "Over 15 of 16 sites, with a standard error of about 0.08. Hops were searched at 15 sites, which lets a form settle lower.", "HSE06, relaxed": -0.24}, {"member": "In:Ga:Zn = 5:1:3, cooled at 10 K/ps", "note": "Over 12 of 12 sites, with a standard error of about 0.05. Hops were searched at 12 sites, which lets a form settle lower.", "HSE06, relaxed": -0.47}, {"member": "In:Ga:Zn = 3:1:2, cooled at 10 K/ps", "note": "Over 14 of 14 sites, with a standard error of about 0.08. Hops were searched at 14 sites, which lets a form settle lower.", "HSE06, relaxed": -0.34}, {"member": "In:Ga:Zn = 4:2:3, cooled at 10 K/ps", "note": "Over 11 of 12 sites, with a standard error of about 0.15. Hops were searched at 12 sites, which lets a form settle lower.", "HSE06, relaxed": -0.38}, {"member": "In:Ga:Zn = 1:1:1, cooled at 10 K/ps", "note": "Over 31 of 32 sites, with a standard error of about 0.07. Hops were searched at 30 sites, which lets a form settle lower.", "HSE06, relaxed": -0.68}, {"member": "In:Ga:Zn = 1:3:2, cooled at 10 K/ps", "note": "Over 15 of 16 sites, with a standard error of about 0.07. Hops were searched at 16 sites, which lets a form settle lower.", "HSE06, relaxed": -0.91}, {"member": "In:Ga:Zn = 0:2:1, cooled at 10 K/ps", "note": "Over 16 of 16 sites, with a standard error of about 0.06. Hops were searched at 16 sites, which lets a form settle lower.", "HSE06, relaxed": -1.31}]}, {"quantity": "the mean over sites of the level (−1/−2) from the conduction edge, in eV", "methods_and_checks": ["Plane-wave PAW DFT in our DFT code, in periodic amorphous cells of about 72 metal atoms that a learned potential quenched and r²SCAN relaxed. r²SCAN found the structures, and the hybrids are single points there. DD-PBE0 has 1/ε∞ of exact exchange, and HISS is a double range-separated hybrid. Each site is an O that was chosen at random, apart from its cell's others. \"HSE06, relaxed\" is no single point, but has each structure converged again in HSE06. At each charge DFT relaxed starting structures about the site. Where a first round of those gave a form of the wanted sort, with an even number of electrons, a learned potential proposed more. The lowest form of that sort was taken, which needn't be the lowest in the cell. Where hops were searched, it then settled, step by step, into any lower minimum that it reaches with its charge kept, either over less than 0.2 eV or, if that minimum is no hop away, by a way no higher than its lowest hop. The film wasn't annealed about it. At −2 the added O is an oxide ion like the rest, and is taken to be the one that is left over when all O are matched to the perfect film's sites by the least movement. At 0 two O are bonded, as a peroxide. The first starts lay within about 3.5 Å of the chosen O, and were followed wherever they relaxed to. The charge −1, which has one hole within 4.2 Å of the added O, was searched from their forms. A single hole counts as trapped if two atoms have at least 0.45 of its spin in r²SCAN, by Hirshfeld's moments. r²SCAN tends to spread a hole, and to distort the film too little about it. It may find none where a hybrid would, and the hybrids' single points may bind one too weakly. That, or a missed form, would make the correlation energy U too low. So a hole was also relaxed in HSE06 directly, with the metals pushed back from one O near the defect, and the spin set there. It began from r²SCAN's lowest minimum, or from the form with no hole, and r²SCAN's starts may include its result. In \"HSE06, relaxed\", levels and comparisons between sites take the lower of the two forms, unless that hole went over 4.2 Å away. Where it's over 0.1 eV the lower, those comparisons leave out the other methods' values that involve this charge, as a film's means always do. They leave out those values in every method where HSE06's hole didn't stay at the defect, and r²SCAN's lies over 0.2 eV above one that spread or went elsewhere. A formation energy has the Fermi level at the same method's conduction edge, counts O from ½O₂ at rest, and has Kumagai and Oba's correction for a charge's images. A level (q/q′) is the Fermi level at which those charges' lowest forms tie. Unless they say otherwise, levels are counted from the same method's conduction edge in the perfect cell, with its atoms at rest, so a positive one is in the band. The valence edge is that cell's highest filled level, and a level under it means that the holes would rather be in the band. Two charges' forms may lie at different places, and what is calculated from both then includes the energy of that move. A site that has no such form, as one that traps nothing, has no value. Two sites that lead to one form count once. The methods share their sites, so they can agree on a difference that is only the sites' scatter. At 30 sites of ten such defects in three compositions, r²SCAN's search was repeated with up to twice the starts and other random shakes. Of their 55 forms, 51 kept their energy within 0.05 eV. The other four differed by 0.3 to 0.5 eV (20 to 35% of r²SCAN's mean gap), two each way, so a search can miss a lower form. In cells four times as large, relaxed again in r²SCAN at the lower cutoff and with no new search, 55 formation energies moved by 0.13 eV, and 39 levels by 0.12 (root mean squares; both about 9% of that gap). Those of charged added O, of two holes and of two trapped electrons moved by up to 0.5. At the same structures, 16 r²SCAN levels differed in VASP by 0.04 eV, and 47 formation energies by 0.08 (root mean squares; 3 and 6% of that gap). From each method's conduction edge, 27 two-electron levels of added O, and of N, F or Cl in an O's place, lay on average 0.60 eV higher in r²SCAN than in the RPA with G₀W₀'s edge, and 0.42 higher in HSE06 (20 and 14% of G₀W₀'s gap). DD-PBE0's and HISS's differed from the RPA's by 2 and 4% of it (root mean squares). No energy or level of this defect in an amorphous film was compared with a measurement, so those and their trends with composition are unchecked. We found no sound measured energy of a peroxide of In, Ga or Zn. In crystals, the enthalpies of making Li₂O₂, SrO₂ and BaO₂ from their metals' oxides and O₂ were compared with measured ones, at 298 K and with r²SCAN's harmonic modes. HSE06's were too high by 0.29 eV for each added O (a root mean square; 49% of their size), which misses our bar of 0.2 eV, DD-PBE0's by 49%, HISS's by 41% and r²SCAN's by 27%. HSE06's changes between metals were off by 17% of the measured changes, within our bar of 50%. HSE06's gap of amorphous InGaZnO₄ is 21% under measured ones, and DD-PBE0's and HISS's are 8 to 9% over."], "members": [{"member": "In:Ga:Zn = 2:0:1, cooled at 30 K/ps", "note": "Over 12 of 16 sites, with a standard error of about 0.06. Hops were searched at 15 sites, which lets a form settle lower.", "HSE06, relaxed": -1.04}, {"member": "In:Ga:Zn = 5:1:3, cooled at 10 K/ps", "note": "Over 10 of 12 sites, with a standard error of about 0.07. Hops were searched at 12 sites, which lets a form settle lower.", "HSE06, relaxed": -1.1}, {"member": "In:Ga:Zn = 3:1:2, cooled at 10 K/ps", "note": "Over 14 of 14 sites, with a standard error of about 0.07. Hops were searched at 14 sites, which lets a form settle lower.", "HSE06, relaxed": -1.21}, {"member": "In:Ga:Zn = 4:2:3, cooled at 10 K/ps", "note": "Over 12 of 12 sites, with a standard error of about 0.06. Hops were searched at 12 sites, which lets a form settle lower.", "HSE06, relaxed": -1.28}, {"member": "In:Ga:Zn = 1:1:1, cooled at 10 K/ps", "note": "Over 27 of 32 sites, with a standard error of about 0.04. Hops were searched at 30 sites, which lets a form settle lower.", "HSE06, relaxed": -1.48}, {"member": "In:Ga:Zn = 1:3:2, cooled at 10 K/ps", "note": "Over 14 of 16 sites, with a standard error of about 0.07. Hops were searched at 16 sites, which lets a form settle lower.", "HSE06, relaxed": -1.76}, {"member": "In:Ga:Zn = 0:2:1, cooled at 10 K/ps", "note": "Over 14 of 16 sites, with a standard error of about 0.09. Hops were searched at 16 sites, which lets a form settle lower.", "HSE06, relaxed": -2.03}]}, {"quantity": "the mean over sites of the level (0/−2) over the valence edge, in eV", "methods_and_checks": ["Plane-wave PAW DFT in our DFT code, in periodic amorphous cells of about 72 metal atoms that a learned potential quenched and r²SCAN relaxed. r²SCAN found the structures, and the hybrids are single points there. DD-PBE0 has 1/ε∞ of exact exchange, and HISS is a double range-separated hybrid. Each site is an O that was chosen at random, apart from its cell's others. \"HSE06, relaxed\" is no single point, but has each structure converged again in HSE06. At each charge DFT relaxed starting structures about the site. Where a first round of those gave a form of the wanted sort, with an even number of electrons, a learned potential proposed more. The lowest form of that sort was taken, which needn't be the lowest in the cell. Where hops were searched, it then settled, step by step, into any lower minimum that it reaches with its charge kept, either over less than 0.2 eV or, if that minimum is no hop away, by a way no higher than its lowest hop. The film wasn't annealed about it. At −2 the added O is an oxide ion like the rest, and is taken to be the one that is left over when all O are matched to the perfect film's sites by the least movement. At 0 two O are bonded, as a peroxide. The first starts lay within about 3.5 Å of the chosen O, and were followed wherever they relaxed to. The charge −1, which has one hole within 4.2 Å of the added O, was searched from their forms. A single hole counts as trapped if two atoms have at least 0.45 of its spin in r²SCAN, by Hirshfeld's moments. r²SCAN tends to spread a hole, and to distort the film too little about it. It may find none where a hybrid would, and the hybrids' single points may bind one too weakly. That, or a missed form, would make the correlation energy U too low. So a hole was also relaxed in HSE06 directly, with the metals pushed back from one O near the defect, and the spin set there. It began from r²SCAN's lowest minimum, or from the form with no hole, and r²SCAN's starts may include its result. In \"HSE06, relaxed\", levels and comparisons between sites take the lower of the two forms, unless that hole went over 4.2 Å away. Where it's over 0.1 eV the lower, those comparisons leave out the other methods' values that involve this charge, as a film's means always do. They leave out those values in every method where HSE06's hole didn't stay at the defect, and r²SCAN's lies over 0.2 eV above one that spread or went elsewhere. A formation energy has the Fermi level at the same method's conduction edge, counts O from ½O₂ at rest, and has Kumagai and Oba's correction for a charge's images. A level (q/q′) is the Fermi level at which those charges' lowest forms tie. Unless they say otherwise, levels are counted from the same method's conduction edge in the perfect cell, with its atoms at rest, so a positive one is in the band. The valence edge is that cell's highest filled level, and a level under it means that the holes would rather be in the band. Two charges' forms may lie at different places, and what is calculated from both then includes the energy of that move. A site that has no such form, as one that traps nothing, has no value. Two sites that lead to one form count once. The methods share their sites, so they can agree on a difference that is only the sites' scatter. At 30 sites of ten such defects in three compositions, r²SCAN's search was repeated with up to twice the starts and other random shakes. Of their 55 forms, 51 kept their energy within 0.05 eV. The other four differed by 0.3 to 0.5 eV (20 to 35% of r²SCAN's mean gap), two each way, so a search can miss a lower form. In cells four times as large, relaxed again in r²SCAN at the lower cutoff and with no new search, 55 formation energies moved by 0.13 eV, and 39 levels by 0.12 (root mean squares; both about 9% of that gap). Those of charged added O, of two holes and of two trapped electrons moved by up to 0.5. At the same structures, 16 r²SCAN levels differed in VASP by 0.04 eV, and 47 formation energies by 0.08 (root mean squares; 3 and 6% of that gap). From each method's conduction edge, 27 two-electron levels of added O, and of N, F or Cl in an O's place, lay on average 0.60 eV higher in r²SCAN than in the RPA with G₀W₀'s edge, and 0.42 higher in HSE06 (20 and 14% of G₀W₀'s gap). DD-PBE0's and HISS's differed from the RPA's by 2 and 4% of it (root mean squares). No energy or level of this defect in an amorphous film was compared with a measurement, so those and their trends with composition are unchecked. We found no sound measured energy of a peroxide of In, Ga or Zn. In crystals, the enthalpies of making Li₂O₂, SrO₂ and BaO₂ from their metals' oxides and O₂ were compared with measured ones, at 298 K and with r²SCAN's harmonic modes. HSE06's were too high by 0.29 eV for each added O (a root mean square; 49% of their size), which misses our bar of 0.2 eV, DD-PBE0's by 49%, HISS's by 41% and r²SCAN's by 27%. HSE06's changes between metals were off by 17% of the measured changes, within our bar of 50%. HSE06's gap of amorphous InGaZnO₄ is 21% under measured ones, and DD-PBE0's and HISS's are 8 to 9% over."], "members": [{"member": "In:Ga:Zn = 2:0:1, cooled at 30 K/ps", "note": "Over 14 of 16 sites, with a standard error of about 0.04. Hops were searched at 15 sites, which lets a form settle lower.", "r²SCAN": 0.38, "HSE06": 1.31, "DD-PBE0": 1.67, "HSE06, relaxed": 1.35}, {"member": "In:Ga:Zn = 5:1:3, cooled at 10 K/ps", "note": "Over 11 of 12 sites, with a standard error of about 0.05. Hops were searched at 12 sites, which lets a form settle lower.", "r²SCAN": 0.44, "HSE06": 1.38, "DD-PBE0": 1.79, "HSE06, relaxed": 1.39}, {"member": "In:Ga:Zn = 3:1:2, cooled at 10 K/ps", "note": "Over 14 of 14 sites, with a standard error of about 0.04. Hops were searched at 14 sites, which lets a form settle lower.", "r²SCAN": 0.5, "HSE06": 1.46, "DD-PBE0": 1.91, "HSE06, relaxed": 1.47}, {"member": "In:Ga:Zn = 4:2:3, cooled at 10 K/ps", "note": "Over 11 of 12 sites, with a standard error of about 0.09. Hops were searched at 12 sites, which lets a form settle lower.", "r²SCAN": 0.45, "HSE06": 1.42, "DD-PBE0": 1.92, "HSE06, relaxed": 1.46}, {"member": "In:Ga:Zn = 1:1:1, cooled at 10 K/ps", "note": "Over 31 of 32 sites, with a standard error of about 0.05. Hops were searched at 30 sites, which lets a form settle lower.", "r²SCAN": 0.48, "HSE06": 1.43, "DD-PBE0": 1.97, "HSE06, relaxed": 1.45}, {"member": "In:Ga:Zn = 1:3:2, cooled at 10 K/ps", "note": "Over 16 of 16 sites, with a standard error of about 0.06. Hops were searched at 16 sites, which lets a form settle lower.", "r²SCAN": 0.52, "HSE06": 1.51, "DD-PBE0": 2.16, "HSE06, relaxed": 1.54}, {"member": "In:Ga:Zn = 0:2:1, cooled at 10 K/ps", "note": "Over 16 of 16 sites, with a standard error of about 0.07. Hops were searched at 16 sites, which lets a form settle lower.", "r²SCAN": 0.43, "HSE06": 1.42, "DD-PBE0": 2.2, "HSE06, relaxed": 1.43}], "agreement": {"margin": 0.12, "all methods": {"on_each_member's_sign": {"agree": 7, "disagree": 0}, "on_each_pair's_order": {"agree": 1, "disagree": 0, "too_close_to_tell": 20}}, "HSE06 against r²SCAN": {"on_each_member's_sign": {"agree": 7, "disagree": 0}, "on_each_pair's_order": {"agree": 1, "disagree": 0, "too_close_to_tell": 20}, "mean_difference": 0.961, "mean_absolute_difference_as_percent_of_the_mean_size": 210.3, "mean_absolute_difference_in_changes_between_members_as_percent_of_their_mean_size": null}, "DD-PBE0 against r²SCAN": {"on_each_member's_sign": {"agree": 7, "disagree": 0}, "on_each_pair's_order": {"agree": 1, "disagree": 0, "too_close_to_tell": 20}, "mean_difference": 1.49, "mean_absolute_difference_as_percent_of_the_mean_size": 325.6, "mean_absolute_difference_in_changes_between_members_as_percent_of_their_mean_size": null}, "HSE06, relaxed against r²SCAN": {"on_each_member's_sign": {"agree": 7, "disagree": 0}, "on_each_pair's_order": {"agree": 1, "disagree": 0, "too_close_to_tell": 20}, "mean_difference": 0.984, "mean_absolute_difference_as_percent_of_the_mean_size": 215.3, "mean_absolute_difference_in_changes_between_members_as_percent_of_their_mean_size": null}}}, {"quantity": "the mean over sites of the level (0/−1) over the valence edge, in eV", "methods_and_checks": ["Plane-wave PAW DFT in our DFT code, in periodic amorphous cells of about 72 metal atoms that a learned potential quenched and r²SCAN relaxed. r²SCAN found the structures, and the hybrids are single points there. DD-PBE0 has 1/ε∞ of exact exchange, and HISS is a double range-separated hybrid. Each site is an O that was chosen at random, apart from its cell's others. \"HSE06, relaxed\" is no single point, but has each structure converged again in HSE06. At each charge DFT relaxed starting structures about the site. Where a first round of those gave a form of the wanted sort, with an even number of electrons, a learned potential proposed more. The lowest form of that sort was taken, which needn't be the lowest in the cell. Where hops were searched, it then settled, step by step, into any lower minimum that it reaches with its charge kept, either over less than 0.2 eV or, if that minimum is no hop away, by a way no higher than its lowest hop. The film wasn't annealed about it. At −2 the added O is an oxide ion like the rest, and is taken to be the one that is left over when all O are matched to the perfect film's sites by the least movement. At 0 two O are bonded, as a peroxide. The first starts lay within about 3.5 Å of the chosen O, and were followed wherever they relaxed to. The charge −1, which has one hole within 4.2 Å of the added O, was searched from their forms. A single hole counts as trapped if two atoms have at least 0.45 of its spin in r²SCAN, by Hirshfeld's moments. r²SCAN tends to spread a hole, and to distort the film too little about it. It may find none where a hybrid would, and the hybrids' single points may bind one too weakly. That, or a missed form, would make the correlation energy U too low. So a hole was also relaxed in HSE06 directly, with the metals pushed back from one O near the defect, and the spin set there. It began from r²SCAN's lowest minimum, or from the form with no hole, and r²SCAN's starts may include its result. In \"HSE06, relaxed\", levels and comparisons between sites take the lower of the two forms, unless that hole went over 4.2 Å away. Where it's over 0.1 eV the lower, those comparisons leave out the other methods' values that involve this charge, as a film's means always do. They leave out those values in every method where HSE06's hole didn't stay at the defect, and r²SCAN's lies over 0.2 eV above one that spread or went elsewhere. A formation energy has the Fermi level at the same method's conduction edge, counts O from ½O₂ at rest, and has Kumagai and Oba's correction for a charge's images. A level (q/q′) is the Fermi level at which those charges' lowest forms tie. Unless they say otherwise, levels are counted from the same method's conduction edge in the perfect cell, with its atoms at rest, so a positive one is in the band. The valence edge is that cell's highest filled level, and a level under it means that the holes would rather be in the band. Two charges' forms may lie at different places, and what is calculated from both then includes the energy of that move. A site that has no such form, as one that traps nothing, has no value. Two sites that lead to one form count once. The methods share their sites, so they can agree on a difference that is only the sites' scatter. At 30 sites of ten such defects in three compositions, r²SCAN's search was repeated with up to twice the starts and other random shakes. Of their 55 forms, 51 kept their energy within 0.05 eV. The other four differed by 0.3 to 0.5 eV (20 to 35% of r²SCAN's mean gap), two each way, so a search can miss a lower form. In cells four times as large, relaxed again in r²SCAN at the lower cutoff and with no new search, 55 formation energies moved by 0.13 eV, and 39 levels by 0.12 (root mean squares; both about 9% of that gap). Those of charged added O, of two holes and of two trapped electrons moved by up to 0.5. At the same structures, 16 r²SCAN levels differed in VASP by 0.04 eV, and 47 formation energies by 0.08 (root mean squares; 3 and 6% of that gap). From each method's conduction edge, 27 two-electron levels of added O, and of N, F or Cl in an O's place, lay on average 0.60 eV higher in r²SCAN than in the RPA with G₀W₀'s edge, and 0.42 higher in HSE06 (20 and 14% of G₀W₀'s gap). DD-PBE0's and HISS's differed from the RPA's by 2 and 4% of it (root mean squares). No energy or level of this defect in an amorphous film was compared with a measurement, so those and their trends with composition are unchecked. We found no sound measured energy of a peroxide of In, Ga or Zn. In crystals, the enthalpies of making Li₂O₂, SrO₂ and BaO₂ from their metals' oxides and O₂ were compared with measured ones, at 298 K and with r²SCAN's harmonic modes. HSE06's were too high by 0.29 eV for each added O (a root mean square; 49% of their size), which misses our bar of 0.2 eV, DD-PBE0's by 49%, HISS's by 41% and r²SCAN's by 27%. HSE06's changes between metals were off by 17% of the measured changes, within our bar of 50%. HSE06's gap of amorphous InGaZnO₄ is 21% under measured ones, and DD-PBE0's and HISS's are 8 to 9% over."], "members": [{"member": "In:Ga:Zn = 2:0:1, cooled at 30 K/ps", "note": "Over 15 of 16 sites, with a standard error of about 0.07. Hops were searched at 15 sites, which lets a form settle lower.", "HSE06, relaxed": 1.75}, {"member": "In:Ga:Zn = 5:1:3, cooled at 10 K/ps", "note": "Over 12 of 12 sites, with a standard error of about 0.06. Hops were searched at 12 sites, which lets a form settle lower.", "HSE06, relaxed": 1.71}, {"member": "In:Ga:Zn = 3:1:2, cooled at 10 K/ps", "note": "Over 14 of 14 sites, with a standard error of about 0.08. Hops were searched at 14 sites, which lets a form settle lower.", "HSE06, relaxed": 1.9}, {"member": "In:Ga:Zn = 4:2:3, cooled at 10 K/ps", "note": "Over 11 of 12 sites, with a standard error of about 0.14. Hops were searched at 12 sites, which lets a form settle lower.", "HSE06, relaxed": 1.9}, {"member": "In:Ga:Zn = 1:1:1, cooled at 10 K/ps", "note": "Over 31 of 32 sites, with a standard error of about 0.07. Hops were searched at 30 sites, which lets a form settle lower.", "HSE06, relaxed": 1.86}, {"member": "In:Ga:Zn = 1:3:2, cooled at 10 K/ps", "note": "Over 15 of 16 sites, with a standard error of about 0.08. Hops were searched at 16 sites, which lets a form settle lower.", "HSE06, relaxed": 1.97}, {"member": "In:Ga:Zn = 0:2:1, cooled at 10 K/ps", "note": "Over 16 of 16 sites, with a standard error of about 0.09. Hops were searched at 16 sites, which lets a form settle lower.", "HSE06, relaxed": 1.79}]}, {"quantity": "the mean over sites of the level (−1/−2) over the valence edge, in eV", "methods_and_checks": ["Plane-wave PAW DFT in our DFT code, in periodic amorphous cells of about 72 metal atoms that a learned potential quenched and r²SCAN relaxed. r²SCAN found the structures, and the hybrids are single points there. DD-PBE0 has 1/ε∞ of exact exchange, and HISS is a double range-separated hybrid. Each site is an O that was chosen at random, apart from its cell's others. \"HSE06, relaxed\" is no single point, but has each structure converged again in HSE06. At each charge DFT relaxed starting structures about the site. Where a first round of those gave a form of the wanted sort, with an even number of electrons, a learned potential proposed more. The lowest form of that sort was taken, which needn't be the lowest in the cell. Where hops were searched, it then settled, step by step, into any lower minimum that it reaches with its charge kept, either over less than 0.2 eV or, if that minimum is no hop away, by a way no higher than its lowest hop. The film wasn't annealed about it. At −2 the added O is an oxide ion like the rest, and is taken to be the one that is left over when all O are matched to the perfect film's sites by the least movement. At 0 two O are bonded, as a peroxide. The first starts lay within about 3.5 Å of the chosen O, and were followed wherever they relaxed to. The charge −1, which has one hole within 4.2 Å of the added O, was searched from their forms. A single hole counts as trapped if two atoms have at least 0.45 of its spin in r²SCAN, by Hirshfeld's moments. r²SCAN tends to spread a hole, and to distort the film too little about it. It may find none where a hybrid would, and the hybrids' single points may bind one too weakly. That, or a missed form, would make the correlation energy U too low. So a hole was also relaxed in HSE06 directly, with the metals pushed back from one O near the defect, and the spin set there. It began from r²SCAN's lowest minimum, or from the form with no hole, and r²SCAN's starts may include its result. In \"HSE06, relaxed\", levels and comparisons between sites take the lower of the two forms, unless that hole went over 4.2 Å away. Where it's over 0.1 eV the lower, those comparisons leave out the other methods' values that involve this charge, as a film's means always do. They leave out those values in every method where HSE06's hole didn't stay at the defect, and r²SCAN's lies over 0.2 eV above one that spread or went elsewhere. A formation energy has the Fermi level at the same method's conduction edge, counts O from ½O₂ at rest, and has Kumagai and Oba's correction for a charge's images. A level (q/q′) is the Fermi level at which those charges' lowest forms tie. Unless they say otherwise, levels are counted from the same method's conduction edge in the perfect cell, with its atoms at rest, so a positive one is in the band. The valence edge is that cell's highest filled level, and a level under it means that the holes would rather be in the band. Two charges' forms may lie at different places, and what is calculated from both then includes the energy of that move. A site that has no such form, as one that traps nothing, has no value. Two sites that lead to one form count once. The methods share their sites, so they can agree on a difference that is only the sites' scatter. At 30 sites of ten such defects in three compositions, r²SCAN's search was repeated with up to twice the starts and other random shakes. Of their 55 forms, 51 kept their energy within 0.05 eV. The other four differed by 0.3 to 0.5 eV (20 to 35% of r²SCAN's mean gap), two each way, so a search can miss a lower form. In cells four times as large, relaxed again in r²SCAN at the lower cutoff and with no new search, 55 formation energies moved by 0.13 eV, and 39 levels by 0.12 (root mean squares; both about 9% of that gap). Those of charged added O, of two holes and of two trapped electrons moved by up to 0.5. At the same structures, 16 r²SCAN levels differed in VASP by 0.04 eV, and 47 formation energies by 0.08 (root mean squares; 3 and 6% of that gap). From each method's conduction edge, 27 two-electron levels of added O, and of N, F or Cl in an O's place, lay on average 0.60 eV higher in r²SCAN than in the RPA with G₀W₀'s edge, and 0.42 higher in HSE06 (20 and 14% of G₀W₀'s gap). DD-PBE0's and HISS's differed from the RPA's by 2 and 4% of it (root mean squares). No energy or level of this defect in an amorphous film was compared with a measurement, so those and their trends with composition are unchecked. We found no sound measured energy of a peroxide of In, Ga or Zn. In crystals, the enthalpies of making Li₂O₂, SrO₂ and BaO₂ from their metals' oxides and O₂ were compared with measured ones, at 298 K and with r²SCAN's harmonic modes. HSE06's were too high by 0.29 eV for each added O (a root mean square; 49% of their size), which misses our bar of 0.2 eV, DD-PBE0's by 49%, HISS's by 41% and r²SCAN's by 27%. HSE06's changes between metals were off by 17% of the measured changes, within our bar of 50%. HSE06's gap of amorphous InGaZnO₄ is 21% under measured ones, and DD-PBE0's and HISS's are 8 to 9% over."], "members": [{"member": "In:Ga:Zn = 2:0:1, cooled at 30 K/ps", "note": "Over 12 of 16 sites, with a standard error of about 0.06. Hops were searched at 15 sites, which lets a form settle lower.", "HSE06, relaxed": 0.96}, {"member": "In:Ga:Zn = 5:1:3, cooled at 10 K/ps", "note": "Over 10 of 12 sites, with a standard error of about 0.08. Hops were searched at 12 sites, which lets a form settle lower.", "HSE06, relaxed": 1.08}, {"member": "In:Ga:Zn = 3:1:2, cooled at 10 K/ps", "note": "Over 14 of 14 sites, with a standard error of about 0.07. Hops were searched at 14 sites, which lets a form settle lower.", "HSE06, relaxed": 1.04}, {"member": "In:Ga:Zn = 4:2:3, cooled at 10 K/ps", "note": "Over 12 of 12 sites, with a standard error of about 0.07. Hops were searched at 12 sites, which lets a form settle lower.", "HSE06, relaxed": 0.99}, {"member": "In:Ga:Zn = 1:1:1, cooled at 10 K/ps", "note": "Over 27 of 32 sites, with a standard error of about 0.04. Hops were searched at 30 sites, which lets a form settle lower.", "HSE06, relaxed": 1.09}, {"member": "In:Ga:Zn = 1:3:2, cooled at 10 K/ps", "note": "Over 14 of 16 sites, with a standard error of about 0.07. Hops were searched at 16 sites, which lets a form settle lower.", "HSE06, relaxed": 1.13}, {"member": "In:Ga:Zn = 0:2:1, cooled at 10 K/ps", "note": "Over 14 of 16 sites, with a standard error of about 0.09. Hops were searched at 16 sites, which lets a form settle lower.", "HSE06, relaxed": 1.08}]}, {"quantity": "the mean over sites of the correlation energy U, which is the second electron's level less the first's, in eV", "methods_and_checks": ["Plane-wave PAW DFT in our DFT code, in periodic amorphous cells of about 72 metal atoms that a learned potential quenched and r²SCAN relaxed. r²SCAN found the structures, and the hybrids are single points there. DD-PBE0 has 1/ε∞ of exact exchange, and HISS is a double range-separated hybrid. Each site is an O that was chosen at random, apart from its cell's others. \"HSE06, relaxed\" is no single point, but has each structure converged again in HSE06. At each charge DFT relaxed starting structures about the site. Where a first round of those gave a form of the wanted sort, with an even number of electrons, a learned potential proposed more. The lowest form of that sort was taken, which needn't be the lowest in the cell. Where hops were searched, it then settled, step by step, into any lower minimum that it reaches with its charge kept, either over less than 0.2 eV or, if that minimum is no hop away, by a way no higher than its lowest hop. The film wasn't annealed about it. At −2 the added O is an oxide ion like the rest, and is taken to be the one that is left over when all O are matched to the perfect film's sites by the least movement. At 0 two O are bonded, as a peroxide. The first starts lay within about 3.5 Å of the chosen O, and were followed wherever they relaxed to. The charge −1, which has one hole within 4.2 Å of the added O, was searched from their forms. A single hole counts as trapped if two atoms have at least 0.45 of its spin in r²SCAN, by Hirshfeld's moments. r²SCAN tends to spread a hole, and to distort the film too little about it. It may find none where a hybrid would, and the hybrids' single points may bind one too weakly. That, or a missed form, would make the correlation energy U too low. So a hole was also relaxed in HSE06 directly, with the metals pushed back from one O near the defect, and the spin set there. It began from r²SCAN's lowest minimum, or from the form with no hole, and r²SCAN's starts may include its result. In \"HSE06, relaxed\", levels and comparisons between sites take the lower of the two forms, unless that hole went over 4.2 Å away. Where it's over 0.1 eV the lower, those comparisons leave out the other methods' values that involve this charge, as a film's means always do. They leave out those values in every method where HSE06's hole didn't stay at the defect, and r²SCAN's lies over 0.2 eV above one that spread or went elsewhere. A formation energy has the Fermi level at the same method's conduction edge, counts O from ½O₂ at rest, and has Kumagai and Oba's correction for a charge's images. A level (q/q′) is the Fermi level at which those charges' lowest forms tie. Unless they say otherwise, levels are counted from the same method's conduction edge in the perfect cell, with its atoms at rest, so a positive one is in the band. The valence edge is that cell's highest filled level, and a level under it means that the holes would rather be in the band. Two charges' forms may lie at different places, and what is calculated from both then includes the energy of that move. A site that has no such form, as one that traps nothing, has no value. Two sites that lead to one form count once. The methods share their sites, so they can agree on a difference that is only the sites' scatter. At 30 sites of ten such defects in three compositions, r²SCAN's search was repeated with up to twice the starts and other random shakes. Of their 55 forms, 51 kept their energy within 0.05 eV. The other four differed by 0.3 to 0.5 eV (20 to 35% of r²SCAN's mean gap), two each way, so a search can miss a lower form. In cells four times as large, relaxed again in r²SCAN at the lower cutoff and with no new search, 55 formation energies moved by 0.13 eV, and 39 levels by 0.12 (root mean squares; both about 9% of that gap). Those of charged added O, of two holes and of two trapped electrons moved by up to 0.5. At the same structures, 16 r²SCAN levels differed in VASP by 0.04 eV, and 47 formation energies by 0.08 (root mean squares; 3 and 6% of that gap). From each method's conduction edge, 27 two-electron levels of added O, and of N, F or Cl in an O's place, lay on average 0.60 eV higher in r²SCAN than in the RPA with G₀W₀'s edge, and 0.42 higher in HSE06 (20 and 14% of G₀W₀'s gap). DD-PBE0's and HISS's differed from the RPA's by 2 and 4% of it (root mean squares). No energy or level of this defect in an amorphous film was compared with a measurement, so those and their trends with composition are unchecked. We found no sound measured energy of a peroxide of In, Ga or Zn. In crystals, the enthalpies of making Li₂O₂, SrO₂ and BaO₂ from their metals' oxides and O₂ were compared with measured ones, at 298 K and with r²SCAN's harmonic modes. HSE06's were too high by 0.29 eV for each added O (a root mean square; 49% of their size), which misses our bar of 0.2 eV, DD-PBE0's by 49%, HISS's by 41% and r²SCAN's by 27%. HSE06's changes between metals were off by 17% of the measured changes, within our bar of 50%. HSE06's gap of amorphous InGaZnO₄ is 21% under measured ones, and DD-PBE0's and HISS's are 8 to 9% over."], "members": [{"member": "In:Ga:Zn = 2:0:1, cooled at 30 K/ps", "note": "Over 14 of 16 sites, with a standard error of about 0.10. Hops were searched at 15 sites, which lets a form settle lower.", "HSE06, relaxed": -0.8}, {"member": "In:Ga:Zn = 5:1:3, cooled at 10 K/ps", "note": "Over 11 of 12 sites, with a standard error of about 0.10. Hops were searched at 12 sites, which lets a form settle lower.", "HSE06, relaxed": -0.62}, {"member": "In:Ga:Zn = 3:1:2, cooled at 10 K/ps", "note": "Over 14 of 14 sites, with a standard error of about 0.13. Hops were searched at 14 sites, which lets a form settle lower.", "HSE06, relaxed": -0.87}, {"member": "In:Ga:Zn = 4:2:3, cooled at 10 K/ps", "note": "Over 11 of 12 sites, with a standard error of about 0.15. Hops were searched at 12 sites, which lets a form settle lower.", "HSE06, relaxed": -0.89}, {"member": "In:Ga:Zn = 1:1:1, cooled at 10 K/ps", "note": "Over 30 of 32 sites, with a standard error of about 0.08. Hops were searched at 30 sites, which lets a form settle lower.", "HSE06, relaxed": -0.81}, {"member": "In:Ga:Zn = 1:3:2, cooled at 10 K/ps", "note": "Over 15 of 16 sites, with a standard error of about 0.08. Hops were searched at 16 sites, which lets a form settle lower.", "HSE06, relaxed": -0.83}, {"member": "In:Ga:Zn = 0:2:1, cooled at 10 K/ps", "note": "Over 16 of 16 sites, with a standard error of about 0.11. Hops were searched at 16 sites, which lets a form settle lower.", "HSE06, relaxed": -0.72}]}, {"quantity": "the mean over sites of the formation energy at charge 0, in eV", "methods_and_checks": ["Plane-wave PAW DFT in our DFT code, in periodic amorphous cells of about 72 metal atoms that a learned potential quenched and r²SCAN relaxed. r²SCAN found the structures, and the hybrids are single points there. DD-PBE0 has 1/ε∞ of exact exchange, and HISS is a double range-separated hybrid. Each site is an O that was chosen at random, apart from its cell's others. \"HSE06, relaxed\" is no single point, but has each structure converged again in HSE06. At each charge DFT relaxed starting structures about the site. Where a first round of those gave a form of the wanted sort, with an even number of electrons, a learned potential proposed more. The lowest form of that sort was taken, which needn't be the lowest in the cell. Where hops were searched, it then settled, step by step, into any lower minimum that it reaches with its charge kept, either over less than 0.2 eV or, if that minimum is no hop away, by a way no higher than its lowest hop. The film wasn't annealed about it. At −2 the added O is an oxide ion like the rest, and is taken to be the one that is left over when all O are matched to the perfect film's sites by the least movement. At 0 two O are bonded, as a peroxide. The first starts lay within about 3.5 Å of the chosen O, and were followed wherever they relaxed to. The charge −1, which has one hole within 4.2 Å of the added O, was searched from their forms. A single hole counts as trapped if two atoms have at least 0.45 of its spin in r²SCAN, by Hirshfeld's moments. r²SCAN tends to spread a hole, and to distort the film too little about it. It may find none where a hybrid would, and the hybrids' single points may bind one too weakly. That, or a missed form, would make the correlation energy U too low. So a hole was also relaxed in HSE06 directly, with the metals pushed back from one O near the defect, and the spin set there. It began from r²SCAN's lowest minimum, or from the form with no hole, and r²SCAN's starts may include its result. In \"HSE06, relaxed\", levels and comparisons between sites take the lower of the two forms, unless that hole went over 4.2 Å away. Where it's over 0.1 eV the lower, those comparisons leave out the other methods' values that involve this charge, as a film's means always do. They leave out those values in every method where HSE06's hole didn't stay at the defect, and r²SCAN's lies over 0.2 eV above one that spread or went elsewhere. A formation energy has the Fermi level at the same method's conduction edge, counts O from ½O₂ at rest, and has Kumagai and Oba's correction for a charge's images. A level (q/q′) is the Fermi level at which those charges' lowest forms tie. Unless they say otherwise, levels are counted from the same method's conduction edge in the perfect cell, with its atoms at rest, so a positive one is in the band. The valence edge is that cell's highest filled level, and a level under it means that the holes would rather be in the band. Two charges' forms may lie at different places, and what is calculated from both then includes the energy of that move. A site that has no such form, as one that traps nothing, has no value. Two sites that lead to one form count once. The methods share their sites, so they can agree on a difference that is only the sites' scatter. At 30 sites of ten such defects in three compositions, r²SCAN's search was repeated with up to twice the starts and other random shakes. Of their 55 forms, 51 kept their energy within 0.05 eV. The other four differed by 0.3 to 0.5 eV (20 to 35% of r²SCAN's mean gap), two each way, so a search can miss a lower form. In cells four times as large, relaxed again in r²SCAN at the lower cutoff and with no new search, 55 formation energies moved by 0.13 eV, and 39 levels by 0.12 (root mean squares; both about 9% of that gap). Those of charged added O, of two holes and of two trapped electrons moved by up to 0.5. At the same structures, 16 r²SCAN levels differed in VASP by 0.04 eV, and 47 formation energies by 0.08 (root mean squares; 3 and 6% of that gap). From each method's conduction edge, 27 two-electron levels of added O, and of N, F or Cl in an O's place, lay on average 0.60 eV higher in r²SCAN than in the RPA with G₀W₀'s edge, and 0.42 higher in HSE06 (20 and 14% of G₀W₀'s gap). DD-PBE0's and HISS's differed from the RPA's by 2 and 4% of it (root mean squares). No energy or level of this defect in an amorphous film was compared with a measurement, so those and their trends with composition are unchecked. We found no sound measured energy of a peroxide of In, Ga or Zn. In crystals, the enthalpies of making Li₂O₂, SrO₂ and BaO₂ from their metals' oxides and O₂ were compared with measured ones, at 298 K and with r²SCAN's harmonic modes. HSE06's were too high by 0.29 eV for each added O (a root mean square; 49% of their size), which misses our bar of 0.2 eV, DD-PBE0's by 49%, HISS's by 41% and r²SCAN's by 27%. HSE06's changes between metals were off by 17% of the measured changes, within our bar of 50%. HSE06's gap of amorphous InGaZnO₄ is 21% under measured ones, and DD-PBE0's and HISS's are 8 to 9% over."], "members": [{"member": "In:Ga:Zn = 2:0:1, cooled at 30 K/ps", "note": "Over 15 of 16 sites, with a standard error of about 0.05. Hops were searched at 15 sites, which lets a form settle lower.", "r²SCAN": 0.61, "HSE06": 0.76, "DD-PBE0": 0.75, "HSE06, relaxed": 0.77}, {"member": "In:Ga:Zn = 5:1:3, cooled at 10 K/ps", "note": "Over 12 of 12 sites, with a standard error of about 0.06. Hops were searched at 12 sites, which lets a form settle lower.", "r²SCAN": 0.71, "HSE06": 0.88, "DD-PBE0": 0.87, "HSE06, relaxed": 0.87}, {"member": "In:Ga:Zn = 3:1:2, cooled at 10 K/ps", "note": "Over 14 of 14 sites, with a standard error of about 0.07. Hops were searched at 14 sites, which lets a form settle lower.", "r²SCAN": 0.74, "HSE06": 0.91, "DD-PBE0": 0.9, "HSE06, relaxed": 0.91}, {"member": "In:Ga:Zn = 4:2:3, cooled at 10 K/ps", "note": "Over 10 of 12 sites, with a standard error of about 0.06. Hops were searched at 12 sites, which lets a form settle lower.", "r²SCAN": 0.75, "HSE06": 0.9, "DD-PBE0": 0.89, "HSE06, relaxed": 0.89}, {"member": "In:Ga:Zn = 1:1:1, cooled at 10 K/ps", "note": "Over 32 of 32 sites, with a standard error of about 0.04. Hops were searched at 30 sites, which lets a form settle lower.", "r²SCAN": 0.79, "HSE06": 0.97, "DD-PBE0": 0.96, "HSE06, relaxed": 0.96}, {"member": "In:Ga:Zn = 1:3:2, cooled at 10 K/ps", "note": "Over 16 of 16 sites, with a standard error of about 0.05. Hops were searched at 16 sites, which lets a form settle lower.", "r²SCAN": 0.85, "HSE06": 1.02, "DD-PBE0": 1.01, "HSE06, relaxed": 1.01}, {"member": "In:Ga:Zn = 0:2:1, cooled at 10 K/ps", "note": "Over 16 of 16 sites, with a standard error of about 0.05. Hops were searched at 16 sites, which lets a form settle lower.", "r²SCAN": 0.9, "HSE06": 1.1, "DD-PBE0": 1.08, "HSE06, relaxed": 1.09}], "agreement": {"margin": 0.1, "all methods": {"on_each_member's_sign": {"agree": 7, "disagree": 0}, "on_each_pair's_order": {"agree": 10, "disagree": 0, "too_close_to_tell": 11}}, "HSE06 against r²SCAN": {"on_each_member's_sign": {"agree": 7, "disagree": 0}, "on_each_pair's_order": {"agree": 11, "disagree": 0, "too_close_to_tell": 10}, "mean_difference": 0.17, "mean_absolute_difference_as_percent_of_the_mean_size": 22.2, "mean_absolute_difference_in_changes_between_members_as_percent_of_their_mean_size": 17.5}, "DD-PBE0 against r²SCAN": {"on_each_member's_sign": {"agree": 7, "disagree": 0}, "on_each_pair's_order": {"agree": 11, "disagree": 0, "too_close_to_tell": 10}, "mean_difference": 0.159, "mean_absolute_difference_as_percent_of_the_mean_size": 20.7, "mean_absolute_difference_in_changes_between_members_as_percent_of_their_mean_size": 15.0}, "HSE06, relaxed against r²SCAN": {"on_each_member's_sign": {"agree": 7, "disagree": 0}, "on_each_pair's_order": {"agree": 10, "disagree": 0, "too_close_to_tell": 11}, "mean_difference": 0.164, "mean_absolute_difference_as_percent_of_the_mean_size": 21.5, "mean_absolute_difference_in_changes_between_members_as_percent_of_their_mean_size": 15.0}}}, {"quantity": "the mean over sites of the formation energy at charge −1, in eV", "methods_and_checks": ["Plane-wave PAW DFT in our DFT code, in periodic amorphous cells of about 72 metal atoms that a learned potential quenched and r²SCAN relaxed. r²SCAN found the structures, and the hybrids are single points there. DD-PBE0 has 1/ε∞ of exact exchange, and HISS is a double range-separated hybrid. Each site is an O that was chosen at random, apart from its cell's others. \"HSE06, relaxed\" is no single point, but has each structure converged again in HSE06. At each charge DFT relaxed starting structures about the site. Where a first round of those gave a form of the wanted sort, with an even number of electrons, a learned potential proposed more. The lowest form of that sort was taken, which needn't be the lowest in the cell. Where hops were searched, it then settled, step by step, into any lower minimum that it reaches with its charge kept, either over less than 0.2 eV or, if that minimum is no hop away, by a way no higher than its lowest hop. The film wasn't annealed about it. At −2 the added O is an oxide ion like the rest, and is taken to be the one that is left over when all O are matched to the perfect film's sites by the least movement. At 0 two O are bonded, as a peroxide. The first starts lay within about 3.5 Å of the chosen O, and were followed wherever they relaxed to. The charge −1, which has one hole within 4.2 Å of the added O, was searched from their forms. A single hole counts as trapped if two atoms have at least 0.45 of its spin in r²SCAN, by Hirshfeld's moments. r²SCAN tends to spread a hole, and to distort the film too little about it. It may find none where a hybrid would, and the hybrids' single points may bind one too weakly. That, or a missed form, would make the correlation energy U too low. So a hole was also relaxed in HSE06 directly, with the metals pushed back from one O near the defect, and the spin set there. It began from r²SCAN's lowest minimum, or from the form with no hole, and r²SCAN's starts may include its result. In \"HSE06, relaxed\", levels and comparisons between sites take the lower of the two forms, unless that hole went over 4.2 Å away. Where it's over 0.1 eV the lower, those comparisons leave out the other methods' values that involve this charge, as a film's means always do. They leave out those values in every method where HSE06's hole didn't stay at the defect, and r²SCAN's lies over 0.2 eV above one that spread or went elsewhere. A formation energy has the Fermi level at the same method's conduction edge, counts O from ½O₂ at rest, and has Kumagai and Oba's correction for a charge's images. A level (q/q′) is the Fermi level at which those charges' lowest forms tie. Unless they say otherwise, levels are counted from the same method's conduction edge in the perfect cell, with its atoms at rest, so a positive one is in the band. The valence edge is that cell's highest filled level, and a level under it means that the holes would rather be in the band. Two charges' forms may lie at different places, and what is calculated from both then includes the energy of that move. A site that has no such form, as one that traps nothing, has no value. Two sites that lead to one form count once. The methods share their sites, so they can agree on a difference that is only the sites' scatter. At 30 sites of ten such defects in three compositions, r²SCAN's search was repeated with up to twice the starts and other random shakes. Of their 55 forms, 51 kept their energy within 0.05 eV. The other four differed by 0.3 to 0.5 eV (20 to 35% of r²SCAN's mean gap), two each way, so a search can miss a lower form. In cells four times as large, relaxed again in r²SCAN at the lower cutoff and with no new search, 55 formation energies moved by 0.13 eV, and 39 levels by 0.12 (root mean squares; both about 9% of that gap). Those of charged added O, of two holes and of two trapped electrons moved by up to 0.5. At the same structures, 16 r²SCAN levels differed in VASP by 0.04 eV, and 47 formation energies by 0.08 (root mean squares; 3 and 6% of that gap). From each method's conduction edge, 27 two-electron levels of added O, and of N, F or Cl in an O's place, lay on average 0.60 eV higher in r²SCAN than in the RPA with G₀W₀'s edge, and 0.42 higher in HSE06 (20 and 14% of G₀W₀'s gap). DD-PBE0's and HISS's differed from the RPA's by 2 and 4% of it (root mean squares). No energy or level of this defect in an amorphous film was compared with a measurement, so those and their trends with composition are unchecked. We found no sound measured energy of a peroxide of In, Ga or Zn. In crystals, the enthalpies of making Li₂O₂, SrO₂ and BaO₂ from their metals' oxides and O₂ were compared with measured ones, at 298 K and with r²SCAN's harmonic modes. HSE06's were too high by 0.29 eV for each added O (a root mean square; 49% of their size), which misses our bar of 0.2 eV, DD-PBE0's by 49%, HISS's by 41% and r²SCAN's by 27%. HSE06's changes between metals were off by 17% of the measured changes, within our bar of 50%. HSE06's gap of amorphous InGaZnO₄ is 21% under measured ones, and DD-PBE0's and HISS's are 8 to 9% over."], "members": [{"member": "In:Ga:Zn = 2:0:1, cooled at 30 K/ps", "note": "Over 13 of 16 sites, with a standard error of about 0.06. Hops were searched at 15 sites, which lets a form settle lower.", "HSE06, relaxed": 0.53}, {"member": "In:Ga:Zn = 5:1:3, cooled at 10 K/ps", "note": "Over 11 of 12 sites, with a standard error of about 0.07. Hops were searched at 12 sites, which lets a form settle lower.", "HSE06, relaxed": 0.44}, {"member": "In:Ga:Zn = 3:1:2, cooled at 10 K/ps", "note": "Over 14 of 14 sites, with a standard error of about 0.06. Hops were searched at 14 sites, which lets a form settle lower.", "HSE06, relaxed": 0.57}, {"member": "In:Ga:Zn = 4:2:3, cooled at 10 K/ps", "note": "Over 12 of 12 sites, with a standard error of about 0.12. Hops were searched at 12 sites, which lets a form settle lower.", "HSE06, relaxed": 0.47}, {"member": "In:Ga:Zn = 1:1:1, cooled at 10 K/ps", "note": "Over 28 of 32 sites, with a standard error of about 0.05. Hops were searched at 30 sites, which lets a form settle lower.", "HSE06, relaxed": 0.28}, {"member": "In:Ga:Zn = 1:3:2, cooled at 10 K/ps", "note": "Over 14 of 16 sites, with a standard error of about 0.07. Hops were searched at 16 sites, which lets a form settle lower.", "HSE06, relaxed": 0.07}, {"member": "In:Ga:Zn = 0:2:1, cooled at 10 K/ps", "note": "Over 14 of 16 sites, with a standard error of about 0.07. Hops were searched at 16 sites, which lets a form settle lower.", "HSE06, relaxed": -0.21}]}, {"quantity": "the mean over sites of the formation energy at charge −2, in eV", "methods_and_checks": ["Plane-wave PAW DFT in our DFT code, in periodic amorphous cells of about 72 metal atoms that a learned potential quenched and r²SCAN relaxed. r²SCAN found the structures, and the hybrids are single points there. DD-PBE0 has 1/ε∞ of exact exchange, and HISS is a double range-separated hybrid. Each site is an O that was chosen at random, apart from its cell's others. \"HSE06, relaxed\" is no single point, but has each structure converged again in HSE06. At each charge DFT relaxed starting structures about the site. Where a first round of those gave a form of the wanted sort, with an even number of electrons, a learned potential proposed more. The lowest form of that sort was taken, which needn't be the lowest in the cell. Where hops were searched, it then settled, step by step, into any lower minimum that it reaches with its charge kept, either over less than 0.2 eV or, if that minimum is no hop away, by a way no higher than its lowest hop. The film wasn't annealed about it. At −2 the added O is an oxide ion like the rest, and is taken to be the one that is left over when all O are matched to the perfect film's sites by the least movement. At 0 two O are bonded, as a peroxide. The first starts lay within about 3.5 Å of the chosen O, and were followed wherever they relaxed to. The charge −1, which has one hole within 4.2 Å of the added O, was searched from their forms. A single hole counts as trapped if two atoms have at least 0.45 of its spin in r²SCAN, by Hirshfeld's moments. r²SCAN tends to spread a hole, and to distort the film too little about it. It may find none where a hybrid would, and the hybrids' single points may bind one too weakly. That, or a missed form, would make the correlation energy U too low. So a hole was also relaxed in HSE06 directly, with the metals pushed back from one O near the defect, and the spin set there. It began from r²SCAN's lowest minimum, or from the form with no hole, and r²SCAN's starts may include its result. In \"HSE06, relaxed\", levels and comparisons between sites take the lower of the two forms, unless that hole went over 4.2 Å away. Where it's over 0.1 eV the lower, those comparisons leave out the other methods' values that involve this charge, as a film's means always do. They leave out those values in every method where HSE06's hole didn't stay at the defect, and r²SCAN's lies over 0.2 eV above one that spread or went elsewhere. A formation energy has the Fermi level at the same method's conduction edge, counts O from ½O₂ at rest, and has Kumagai and Oba's correction for a charge's images. A level (q/q′) is the Fermi level at which those charges' lowest forms tie. Unless they say otherwise, levels are counted from the same method's conduction edge in the perfect cell, with its atoms at rest, so a positive one is in the band. The valence edge is that cell's highest filled level, and a level under it means that the holes would rather be in the band. Two charges' forms may lie at different places, and what is calculated from both then includes the energy of that move. A site that has no such form, as one that traps nothing, has no value. Two sites that lead to one form count once. The methods share their sites, so they can agree on a difference that is only the sites' scatter. At 30 sites of ten such defects in three compositions, r²SCAN's search was repeated with up to twice the starts and other random shakes. Of their 55 forms, 51 kept their energy within 0.05 eV. The other four differed by 0.3 to 0.5 eV (20 to 35% of r²SCAN's mean gap), two each way, so a search can miss a lower form. In cells four times as large, relaxed again in r²SCAN at the lower cutoff and with no new search, 55 formation energies moved by 0.13 eV, and 39 levels by 0.12 (root mean squares; both about 9% of that gap). Those of charged added O, of two holes and of two trapped electrons moved by up to 0.5. At the same structures, 16 r²SCAN levels differed in VASP by 0.04 eV, and 47 formation energies by 0.08 (root mean squares; 3 and 6% of that gap). From each method's conduction edge, 27 two-electron levels of added O, and of N, F or Cl in an O's place, lay on average 0.60 eV higher in r²SCAN than in the RPA with G₀W₀'s edge, and 0.42 higher in HSE06 (20 and 14% of G₀W₀'s gap). DD-PBE0's and HISS's differed from the RPA's by 2 and 4% of it (root mean squares). No energy or level of this defect in an amorphous film was compared with a measurement, so those and their trends with composition are unchecked. We found no sound measured energy of a peroxide of In, Ga or Zn. In crystals, the enthalpies of making Li₂O₂, SrO₂ and BaO₂ from their metals' oxides and O₂ were compared with measured ones, at 298 K and with r²SCAN's harmonic modes. HSE06's were too high by 0.29 eV for each added O (a root mean square; 49% of their size), which misses our bar of 0.2 eV, DD-PBE0's by 49%, HISS's by 41% and r²SCAN's by 27%. HSE06's changes between metals were off by 17% of the measured changes, within our bar of 50%. HSE06's gap of amorphous InGaZnO₄ is 21% under measured ones, and DD-PBE0's and HISS's are 8 to 9% over."], "members": [{"member": "In:Ga:Zn = 2:0:1, cooled at 30 K/ps", "note": "Over 12 of 16 sites, with a standard error of about 0.08. Hops were searched at 15 sites, which lets a form settle lower.", "r²SCAN": -0.4, "HSE06": -0.45, "DD-PBE0": -1.04, "HSE06, relaxed": -0.52}, {"member": "In:Ga:Zn = 5:1:3, cooled at 10 K/ps", "note": "Over 10 of 12 sites, with a standard error of about 0.12. Hops were searched at 12 sites, which lets a form settle lower.", "r²SCAN": -0.54, "HSE06": -0.6, "DD-PBE0": -1.25, "HSE06, relaxed": -0.67}, {"member": "In:Ga:Zn = 3:1:2, cooled at 10 K/ps", "note": "Over 13 of 14 sites, with a standard error of about 0.08. Hops were searched at 14 sites, which lets a form settle lower.", "r²SCAN": -0.48, "HSE06": -0.55, "DD-PBE0": -1.25, "HSE06, relaxed": -0.63}, {"member": "In:Ga:Zn = 4:2:3, cooled at 10 K/ps", "note": "Over 12 of 12 sites, with a standard error of about 0.16. Hops were searched at 12 sites, which lets a form settle lower.", "r²SCAN": -0.65, "HSE06": -0.74, "DD-PBE0": -1.49, "HSE06, relaxed": -0.81}, {"member": "In:Ga:Zn = 1:1:1, cooled at 10 K/ps", "note": "Over 27 of 32 sites, with a standard error of about 0.07. Hops were searched at 30 sites, which lets a form settle lower.", "r²SCAN": -0.97, "HSE06": -1.13, "DD-PBE0": -1.95, "HSE06, relaxed": -1.19}, {"member": "In:Ga:Zn = 1:3:2, cooled at 10 K/ps", "note": "Over 15 of 16 sites, with a standard error of about 0.10. Hops were searched at 16 sites, which lets a form settle lower.", "r²SCAN": -1.48, "HSE06": -1.65, "DD-PBE0": -2.62, "HSE06, relaxed": -1.71}, {"member": "In:Ga:Zn = 0:2:1, cooled at 10 K/ps", "note": "Over 14 of 16 sites, with a standard error of about 0.10. Hops were searched at 16 sites, which lets a form settle lower.", "r²SCAN": -1.92, "HSE06": -2.2, "DD-PBE0": -3.33, "HSE06, relaxed": -2.24}], "agreement": {"margin": 0.23, "all methods": {"on_each_member's_sign": {"agree": 7, "disagree": 0}, "on_each_pair's_order": {"agree": 15, "disagree": 0, "too_close_to_tell": 6}}, "HSE06 against r²SCAN": {"on_each_member's_sign": {"agree": 7, "disagree": 0}, "on_each_pair's_order": {"agree": 16, "disagree": 0, "too_close_to_tell": 5}, "mean_difference": -0.126, "mean_absolute_difference_as_percent_of_the_mean_size": 13.7, "mean_absolute_difference_in_changes_between_members_as_percent_of_their_mean_size": 14.3}, "DD-PBE0 against r²SCAN": {"on_each_member's_sign": {"agree": 7, "disagree": 0}, "on_each_pair's_order": {"agree": 16, "disagree": 0, "too_close_to_tell": 5}, "mean_difference": -0.927, "mean_absolute_difference_as_percent_of_the_mean_size": 100.8, "mean_absolute_difference_in_changes_between_members_as_percent_of_their_mean_size": 48.4}, "HSE06, relaxed against r²SCAN": {"on_each_member's_sign": {"agree": 7, "disagree": 0}, "on_each_pair's_order": {"agree": 16, "disagree": 0, "too_close_to_tell": 5}, "mean_difference": -0.19, "mean_absolute_difference_as_percent_of_the_mean_size": 20.7, "mean_absolute_difference_in_changes_between_members_as_percent_of_their_mean_size": 12.4}}}]}